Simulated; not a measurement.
{"subject": "Diffusion of Ti in place of Ni, with one Ni vacancy, along the (011) twin boundary of NiSi (MnP type)", "series": ["Vacancies, alone or with a guest, diffusing along the (011) twin boundary of NiSi (MnP type), in which the moving element changes", "Diffusion of Ti in place of Ni, with one Ni vacancy, along grain boundaries of NiSi (MnP type), in which the boundary changes"], "method": "Plane-wave PAW r²SCAN, at a cutoff of 480 eV, with no spin–orbit coupling, zero-point energy, tunnelling or entropy. The periodic cell has 160 sites and one defect, 8.3 Å from its images. Its size is fixed, as are the atoms at its second boundary, 14.4 Å away. The perfect crystal's cell has 96 sites, and meshes that are about as dense. A learned potential proposed the defect's forms and the hops between them, some of several atoms at once, within about 4.5 Å of the boundary. An optimiser of ours then relaxed on r²SCAN's forces the forms that might be lowest, and the forms and saddles of the lowest routes, aiming at 0.03 eV/Å, on 6 k-points and with a Gaussian smearing of 0.25 eV. Those runs had no spin. It passed by those of the host's hops that the potential, corrected by the case's DFT results, put about 0.3 eV or more under their route's top. Hops in which atoms pass from site to site in a ring round the cell, or that take an antisite about half its width from the rest of the defect, were left out. Each relaxed hop was traced from end to end, in steps that move no atom by more than about 1 Å, so a short one may have no points but its ends and its top. No frequencies were calculated. Each energy is a single point on 31 k-points, with a search for lower electronic states, extrapolated from a smearing of 0.15 eV. There the program solves a few k-points and interpolates to the rest, and the search's trials take a coarser mesh. The other methods are such single points on r²SCAN's deciding structures, on 31 k-points, scaled to their own volume of NiSi: PBEsol (360 eV, lengths × 0.9978) and RPBE (360 eV, lengths × 1.0162). Lengths, charges and moments are r²SCAN's. A route is a chain of hops that carries Ti on without end, at least partly along the named direction, and its migration barrier is its highest point over that defect's lowest form. A guest and its vacancy or extra atom travel together, within about half the cell's width, so routes on which they part are left out. Of the host's atoms only Ni was sent from site to site, so forms and routes with antisites weren't sought, though any that turned up count. They could raise or lower the barrier. Each migration barrier counts from the lowest state in its own cell, so where the boundary binds the mover it can have a higher one than the crystal and still carry more.", "known_errors": "In random cases without a gap, a second search, twice as hard and on another potential, changed the easiest direction's value by 0.03 eV on average (2% of the mean value), and by over 0.1 eV in 4 of 32, and the other direction's by 0.02 eV on average (1% of the mean value), and by over 0.1 eV in 3 of 32. In tests, mostly of metals' grain boundaries, a new search in a cell of about twice the area changed the easiest direction's value by 0.15 eV on average (8% of the mean value), and by over 0.1 eV in 7 of 12, and the other direction's by 0.13 eV on average (6% of the mean value), and by over 0.1 eV in 3 of 11. One ordered boundary or interface at 0 K isn't a real one, which is more disordered and has many routes. ", "lab_check": "Too few measurements could be compared to pass or fail our migration barriers in conducting compounds. The mean error of r²SCAN was 1.56 eV for 3 loosely measured activation energies of guests in films of TiN (205% of their size, with all of ours too high). Such measurements disagree widely, and a film may have open gaps between its grains.", "clean_boundary": {"method": "r²SCAN", "crystal": "MnP type", "disorientation_deg": 62.13, "energy_J_m2": 0.279, "excess_volume_A": 0.04, "work_of_separation_J_m2": 3.16, "roomiest_hole_radius_A": 1.95, "roomiest_hole_radius_in_the_bulk_A": 1.93, "repeat_in_coincidence_cells": 1, "found_by": "A search of 854 trials on interatomic potentials, ranked by the learned PET-MAD, varied the grains' slide, the boundary's number of atoms and its repeat, at the crystal's composition. r²SCAN relaxed the lowest candidates, and this is the lowest of those that ended soundly, or the simplest that ties with it."}, "doubts": ["Some of these results are doubtful; see the notes after them."], "in_the_perfect_crystal": [{"defect": "Ti in place of Ni, with one Ni vacancy", "searched": {"PET-MAD": {"starts": 44, "forms": 30, "paths": 100}, "r²SCAN": {"forms": 9, "paths": 3, "further_tops_looked_at": 5}}, "forms": [{"form": "A", "Ti": {"neighbours_A": {"Si": [2.42, 2.49, 2.49, 2.54, 2.55, 2.55], "Ni": [2.53, 2.57, 2.68, 2.87]}, "next_atom_beyond_those_A": 3.17, "Voronoi_volume_A3": 13.1, "from_the_nearest_Ni_site_A": 0.29, "Bader_charge_e": 1.27}, "emptiest_Ni_site_before_it_was_emptied": {"neighbours_A": {"Si": [2.26, 2.31, 2.31, 2.36, 2.39, 2.39], "Ni": [2.64, 2.64, 2.69, 2.69]}, "next_atom_beyond_those_A": 3.34, "Voronoi_volume_A3": 11.5}, "nearest_atom_to_that_site_now_A": 1.94, "Ti_to_that_A": 4.12, "over_the_lowest_form_eV": {"r²SCAN": 0.0}}, {"form": "B", "Ti": {"neighbours_A": {"Si": [2.41, 2.49, 2.49, 2.52, 2.52, 2.53], "Ni": [2.55, 2.62, 2.66, 2.84]}, "next_atom_beyond_those_A": 3.17, "Voronoi_volume_A3": 13.0, "from_the_nearest_Ni_site_A": 0.25, "Bader_charge_e": 1.27}, "emptiest_Ni_site_before_it_was_emptied": {"neighbours_A": {"Si": [2.26, 2.31, 2.31, 2.36, 2.39, 2.39], "Ni": [2.64, 2.64, 2.69, 2.69]}, "next_atom_beyond_those_A": 3.34, "Voronoi_volume_A3": 11.5}, "nearest_atom_to_that_site_now_A": 2.07, "Ti_to_that_A": 3.84, "over_the_lowest_form_eV": {"r²SCAN": 0.06}}, {"form": "C", "Ti": {"neighbours_A": {"Si": [2.44, 2.44, 2.48, 2.51, 2.54, 2.56], "Ni": [2.6, 2.63, 2.84]}, "next_atom_beyond_those_A": 3.1, "Voronoi_volume_A3": 13.9, "from_the_nearest_Ni_site_A": 0.3, "Bader_charge_e": 1.25}, "emptiest_Ni_site_before_it_was_emptied": {"neighbours_A": {"Si": [2.26, 2.31, 2.31, 2.36, 2.39, 2.39], "Ni": [2.64, 2.64, 2.69, 2.69]}, "next_atom_beyond_those_A": 3.34, "Voronoi_volume_A3": 11.5}, "nearest_atom_to_that_site_now_A": 2.14, "Ti_to_that_A": 2.42, "over_the_lowest_form_eV": {"r²SCAN": 0.14}}, {"form": "D", "Ti": {"neighbours_A": {"Si": [2.46, 2.46, 2.47, 2.52, 2.52, 2.6, 2.74], "Ni": [2.75, 2.86, 2.89]}, "next_atom_beyond_those_A": 3.27, "Voronoi_volume_A3": 14.5, "from_the_nearest_Ni_site_A": 0.37, "Bader_charge_e": 1.25}, "emptiest_Ni_site_before_it_was_emptied": {"neighbours_A": {"Si": [2.26, 2.31, 2.31, 2.36, 2.39, 2.39], "Ni": [2.64, 2.64, 2.69, 2.69]}, "next_atom_beyond_those_A": 3.34, "Voronoi_volume_A3": 11.5}, "nearest_atom_to_that_site_now_A": 2.12, "Ti_to_that_A": 2.41, "host_atoms_well_off_their_sites": 1, "over_the_lowest_form_eV": {"r²SCAN": 1.68}}], "main_hops": [{"hop": 1, "between_forms": ["C", "C"], "atoms_that_move_A": [["Ti", 2.17]], "Ti_at_the_top": {"neighbours_A": {"Si": [2.33, 2.33]}, "next_atom_beyond_those_A": 2.61, "Voronoi_volume_A3": 15.5, "Bader_charge_e": 1.25}, "top_over_its_two_ends_eV": {"r²SCAN": [0.74, 0.74]}, "top_over_the_lowest_form_eV": {"r²SCAN": 0.87}}, {"hop": 2, "between_forms": ["C", "D"], "atoms_that_move_A": [["Ni", 2.08]], "Ni_at_the_top": {"neighbours_A": {"Si": [2.08, 2.15, 2.16]}, "next_atom_beyond_those_A": 2.44, "Voronoi_volume_A3": 12.7, "Bader_charge_e": -0.84}, "top_over_its_two_ends_eV": {"r²SCAN": [2.11, 0.57]}, "top_over_the_lowest_form_eV": {"r²SCAN": 2.25}}], "lowest_route_in_any_direction": {"hops_in_a_repeat": 6, "repeat_A": 3.35, "highest_hop": 2, "migration_barrier_eV": {"r²SCAN": 2.25, "PBEsol": 2.31, "RPBE": 2.05}}}], "at_the_boundary": [{"defect": "Ti in place of Ni, with one Ni vacancy", "searched": {"PET-MAD": {"starts": 83, "forms": 165, "paths": 697}, "r²SCAN": {"forms": 37, "paths": 26, "further_tops_looked_at": 54}}, "forms": [{"form": "A", "Ti": {"height_A": 2.3, "neighbours_A": {"Si": [2.48, 2.49, 2.52, 2.58, 2.66, 2.68, 3.02], "Ni": [2.63, 2.64, 2.78, 2.79, 2.96]}, "next_atom_beyond_those_A": 3.52, "Voronoi_volume_A3": 13.9, "from_the_nearest_Ni_site_A": 0.52, "Bader_charge_e": 1.32}, "emptiest_Ni_site_before_it_was_emptied": {"height_A": 2.69, "neighbours_A": {"Si": [2.22, 2.3, 2.33, 2.36, 2.38, 2.38], "Ni": [2.62, 2.66, 2.73]}, "next_atom_beyond_those_A": 2.91, "Voronoi_volume_A3": 11.6}, "nearest_atom_to_that_site_now_A": 1.53, "Ti_to_that_A": 3.93, "host_atoms_well_off_their_sites": 1, "over_the_lowest_form_eV": {"r²SCAN": 0.0}}, {"form": "B", "Ti": {"height_A": 3.4, "neighbours_A": {"Si": [2.48, 2.49, 2.52, 2.56, 2.65, 2.68, 3.07], "Ni": [2.62, 2.67, 2.78, 2.78, 2.94]}, "next_atom_beyond_those_A": 3.53, "Voronoi_volume_A3": 13.9, "from_the_nearest_Ni_site_A": 0.98, "Bader_charge_e": 1.32}, "emptiest_Ni_site_before_it_was_emptied": {"height_A": 3.07, "neighbours_A": {"Si": [2.26, 2.29, 2.33, 2.34, 2.38, 2.38], "Ni": [2.62, 2.66, 2.7, 2.73]}, "next_atom_beyond_those_A": 3.32, "Voronoi_volume_A3": 11.5}, "nearest_atom_to_that_site_now_A": 1.0, "Ti_to_that_A": 3.47, "host_atoms_well_off_their_sites": 1, "over_the_lowest_form_eV": {"r²SCAN": 0.03}}, {"form": "C", "Ti": {"height_A": 2.55, "neighbours_A": {"Si": [2.39, 2.45, 2.48, 2.53, 2.54, 2.55], "Ni": [2.65, 2.77, 2.9]}, "next_atom_beyond_those_A": 3.09, "Voronoi_volume_A3": 14.1, "from_the_nearest_Ni_site_A": 0.39, "Bader_charge_e": 1.25}, "emptiest_Ni_site_before_it_was_emptied": {"height_A": 3.07, "neighbours_A": {"Si": [2.26, 2.29, 2.33, 2.34, 2.38, 2.38], "Ni": [2.62, 2.66, 2.7, 2.73]}, "next_atom_beyond_those_A": 3.32, "Voronoi_volume_A3": 11.5}, "nearest_atom_to_that_site_now_A": 2.17, "Ti_to_that_A": 2.43, "over_the_lowest_form_eV": {"r²SCAN": 0.77}}, {"form": "D", "Ti": {"height_A": 2.95, "neighbours_A": {"Si": [2.38, 2.46, 2.47, 2.52, 2.6, 2.71], "Ni": [2.56, 2.79, 2.94, 3.03]}, "next_atom_beyond_those_A": 3.1, "Voronoi_volume_A3": 14.2, "from_the_nearest_Ni_site_A": 0.32, "Bader_charge_e": 1.28}, "emptiest_Ni_site_before_it_was_emptied": {"height_A": 3.07, "neighbours_A": {"Si": [2.26, 2.29, 2.33, 2.34, 2.38, 2.38], "Ni": [2.62, 2.66, 2.7, 2.73]}, "next_atom_beyond_those_A": 3.32, "Voronoi_volume_A3": 11.5}, "nearest_atom_to_that_site_now_A": 1.72, "Ti_to_that_A": 3.8, "host_atoms_well_off_their_sites": 1, "over_the_lowest_form_eV": {"r²SCAN": 0.79}}, {"form": "E", "Ti": {"height_A": 3.07, "neighbours_A": {"Si": [2.41, 2.44, 2.48, 2.51, 2.53, 2.54], "Ni": [2.63, 2.69, 2.78]}, "next_atom_beyond_those_A": 3.16, "Voronoi_volume_A3": 13.9, "from_the_nearest_Ni_site_A": 0.28, "Bader_charge_e": 1.25}, "emptiest_Ni_site_before_it_was_emptied": {"height_A": 2.69, "neighbours_A": {"Si": [2.22, 2.3, 2.33, 2.36, 2.38, 2.38], "Ni": [2.62, 2.66, 2.73]}, "next_atom_beyond_those_A": 2.91, "Voronoi_volume_A3": 11.6}, "nearest_atom_to_that_site_now_A": 2.13, "Ti_to_that_A": 2.46, "over_the_lowest_form_eV": {"r²SCAN": 0.93}}, {"form": "F", "Ti": {"height_A": 2.91, "neighbours_A": {"Si": [2.37, 2.43, 2.43, 2.48, 2.52, 2.53], "Ni": [2.53]}, "next_atom_beyond_those_A": 2.98, "Voronoi_volume_A3": 13.7, "from_the_nearest_Ni_site_A": 0.39, "Bader_charge_e": 1.21}, "emptiest_Ni_site_before_it_was_emptied": {"height_A": 2.69, "neighbours_A": {"Si": [2.22, 2.3, 2.33, 2.36, 2.38, 2.38], "Ni": [2.62, 2.66, 2.73]}, "next_atom_beyond_those_A": 2.91, "Voronoi_volume_A3": 11.6}, "nearest_atom_to_that_site_now_A": 1.87, "Ti_to_that_A": 2.76, "over_the_lowest_form_eV": {"r²SCAN": 1.11}}], "main_hops": [{"hop": 1, "between_forms": ["C", "E"], "atoms_that_move_A": [["Ti", 2.16]], "Ti_at_the_top": {"height_A": 2.76, "neighbours_A": {"Si": [2.32, 2.36, 2.56, 2.76, 2.8], "Ni": [2.81, 2.83, 2.89]}, "next_atom_beyond_those_A": 3.1, "Voronoi_volume_A3": 15.5, "Bader_charge_e": 1.25}, "top_over_its_two_ends_eV": {"r²SCAN": [1.06, 0.91]}, "top_over_the_lowest_form_eV": {"r²SCAN": 1.84}}, {"hop": 2, "between_forms": ["one that isn't listed", "one that isn't listed"], "atoms_that_move_A": [["Ni", 2.65]], "Ni_at_the_top": {"height_A": 0.06, "neighbours_A": {"Si": [2.19, 2.2, 2.24]}, "next_atom_beyond_those_A": 2.48, "Voronoi_volume_A3": 14.1, "Bader_charge_e": -0.64}, "top_over_the_lowest_form_eV": {"r²SCAN": 2.45}}, {"hop": 3, "between_forms": ["D", "F"], "atoms_that_move_A": [["Ni", 2.96]], "Ni_at_the_top": {"height_A": 2.04, "neighbours_A": {"Si": [2.12, 2.18, 2.19, 2.22], "Ni": [2.36, 2.5, 2.64], "Ti": [2.67]}, "next_atom_beyond_those_A": 3.28, "Voronoi_volume_A3": 12.0, "Bader_charge_e": -0.84}, "top_over_its_two_ends_eV": {"r²SCAN": [1.7, 1.38]}, "top_over_the_lowest_form_eV": {"r²SCAN": 2.49}}], "lowest_route_along_[100]": {"hops_in_a_repeat": 46, "repeat_A": {"[100]": 5.11, "[01-1]": 6.5}, "highest_hop": 3, "migration_barrier_eV": {"r²SCAN": 2.49, "PBEsol": 2.53, "RPBE": 2.24}}, "lowest_route_along_[01-1]": {"hops_in_a_repeat": 46, "repeat_A": {"[100]": 5.11, "[01-1]": 6.5}, "highest_hop": 3, "migration_barrier_eV": {"r²SCAN": 2.49, "PBEsol": 2.53, "RPBE": 2.24}}}], "result": {"in the perfect crystal": {"migration_barrier_eV": {"r²SCAN": 2.25, "PBEsol": 2.31, "RPBE": 2.05}}, "along [100]": {"migration_barrier_eV": {"r²SCAN": 2.49, "PBEsol": 2.53, "RPBE": 2.24}}, "along [01-1]": {"migration_barrier_eV": {"r²SCAN": 2.49, "PBEsol": 2.53, "RPBE": 2.24}}, "segregation_energy_eV_negative_if_bound": {"r²SCAN": -0.81, "PBEsol": -0.8, "RPBE": -0.68}, "easiest_top_over_the_lowest_state_in_the_perfect_crystal_eV": {"r²SCAN": 1.67, "PBEsol": 1.74, "RPBE": 1.56}, "easiest_direction_less_the_perfect_crystal_eV": {"r²SCAN": 0.24, "PBEsol": 0.22, "RPBE": 0.19}, "agreement": "The methods agree on the sign. In r²SCAN, PBEsol and RPBE the migration barrier is higher along the boundary. They span 0.05 eV, or 21% of the largest.", "with_the_segregation_energy_counted": {"about": "That difference plus the segregation energy is the change in the activation energy of the flux that this defect carries, while it's dilute and in equilibrium with the perfect crystal. A strongly bound one soon fills its sites, and then gains less. Another defect may carry more.", "easiest_direction_less_the_perfect_crystal_eV": {"r²SCAN": -0.58, "PBEsol": -0.58, "RPBE": -0.49}, "agreement": "The methods agree on the sign. In r²SCAN, PBEsol and RPBE that flux has a lower activation energy along the boundary. They span 0.09 eV, or 16% of the largest."}, "log10_rates": {"about": "The common logarithm of (kT/h) exp(−E/kT), per second, with that migration barrier as E. The prefactor is assumed, and entropies and correlation are left out, so it may be off by a few powers of ten. It's for a defect that is already there.", "at_100_C": {"easiest direction": {"r²SCAN": -20.7, "PBEsol": -21.3, "RPBE": -17.4, "spread": 3.9}, "perfect crystal": {"r²SCAN": -17.5, "PBEsol": -18.3, "RPBE": -14.8, "spread": 3.5}}, "at_400_C": {"easiest direction": {"r²SCAN": -5.5, "PBEsol": -5.8, "RPBE": -3.6, "spread": 2.2}, "perfect crystal": {"r²SCAN": -3.7, "PBEsol": -4.1, "RPBE": -2.2, "spread": 1.9}}}}, "structures": {"of": "Ti in place of Ni, with one Ni vacancy, at the boundary, relaxed in r²SCAN", "cell_A": [[5.111, 6.4961, 0.0], [-5.111, 6.4961, 0.0], [0.0, 0.0, 28.746]], "boundary_at_z_A": 14.37, "symbols": "Si Si Si Si Si Si Si Si Si Si Si Si Si Si Si Si Ni Ni Ni Ni Ni Ni Ni Ni Si Si Si Si Si Si Si Si Si Si Si Si Si Si Si Si Si Si Si Si Si Si Si Si Si Si Si Si Si Si Si Si Si Si Si Si Si Si Si Si Si Si Si Si Si Si Si Si Si Si Si Si Si Si Si Si Si Si Si Si Si Si Si Si Ni Ni Ni Ni Ni Ni Ni Ni Ni Ni Ni Ni Ni Ni Ni Ni Ni Ni Ni Ni Ni Ni Ni Ni Ni Ni Ni Ni Ni Ni Ni Ni Ni Ni Ni Ni Ni Ni Ni Ni Ni Ni Ni Ni Ni Ni Ni Ni Ni Ni Ni Ni Ni Ni Ni Ni Ni Ni Ni Ni Ni Ni Ni Ni Ni Ni Ni Ni Ni Ni Ti", "lowest_form_A": [[4.71, 0.76, 0.95], [0.4, 4.01, 0.95], [2.26, 5.54, 1.96], [2.85, 2.29, 1.96], [4.82, 2.29, 26.79], [0.29, 5.54, 26.79], [2.96, 0.76, 27.8], [2.15, 4.01, 27.8], [4.71, 7.26, 0.95], [0.4, 10.51, 0.95], [2.26, 12.04, 1.96], [2.85, 8.79, 1.96], [4.82, 8.79, 26.79], [0.29, 12.04, 26.79], [2.96, 7.26, 27.8], [2.15, 10.51, 27.8], [1.28, 5.98, 0.0], [3.83, 2.73, 0.0], [3.83, 5.33, 0.0], [1.28, 2.09, 0.0], [1.28, 12.48, 0.0], [3.83, 9.23, 0.0], [3.83, 11.83, 0.0], [1.28, 8.58, 0.0], [0.36, 5.59, 3.83], [4.78, 2.34, 3.84], [2.95, 3.97, 4.79], [2.21, 0.72, 4.79], [4.77, 4.03, 6.71], [0.38, 0.78, 6.69], [2.94, 5.67, 7.67], [2.24, 2.39, 7.66], [4.75, 5.72, 9.63], [0.44, 2.44, 9.56], [2.2, 4.07, 10.44], [2.9, 0.8, 10.51], [0.28, 4.15, 12.44], [5.0, 0.98, 12.39], [1.97, 5.92, 13.55], [2.98, 2.63, 13.42], [0.3, 5.83, 15.38], [4.67, 2.59, 15.34], [2.8, 1.01, 16.3], [2.16, 4.28, 16.42], [4.69, 0.95, 18.22], [0.28, 4.19, 18.22], [2.14, 2.54, 19.15], [2.88, 5.79, 19.18], [0.33, 2.48, 21.08], [4.72, 5.72, 21.08], [2.16, 0.82, 22.04], [2.89, 4.08, 22.04], [0.35, 0.76, 23.96], [4.72, 4.01, 23.96], [2.89, 2.35, 24.9], [2.2, 5.6, 24.9], [0.35, 12.08, 3.84], [4.78, 8.83, 3.84], [2.94, 10.47, 4.79], [2.2, 7.22, 4.8], [4.77, 10.53, 6.66], [0.4, 7.27, 6.74], [2.96, 12.15, 7.66], [2.23, 8.89, 7.66], [4.8, 12.2, 9.6], [0.42, 8.98, 9.62], [2.38, 10.61, 10.42], [2.98, 7.27, 10.6], [0.71, 10.14, 12.0], [4.88, 7.43, 12.4], [2.11, 12.34, 13.4], [2.87, 9.1, 13.33], [0.33, 12.32, 15.28], [4.64, 9.05, 15.3], [2.82, 7.5, 16.34], [2.18, 10.72, 16.26], [4.72, 7.45, 18.21], [0.33, 10.69, 18.21], [2.15, 9.03, 19.17], [2.87, 12.28, 19.16], [0.33, 8.97, 21.08], [4.71, 12.22, 21.08], [2.16, 7.32, 22.04], [2.89, 10.57, 22.04], [0.35, 7.26, 23.96], [4.72, 10.5, 23.96], [2.89, 8.85, 24.9], [2.2, 12.09, 24.9], [1.23, 0.96, 2.68], [3.9, 4.21, 2.68], [3.8, 0.41, 3.07], [1.33, 3.66, 3.07], [3.88, 5.92, 5.59], [1.27, 2.67, 5.59], [3.83, 2.08, 5.93], [1.34, 5.33, 5.9], [1.26, 4.34, 8.39], [3.92, 1.1, 8.45], [1.34, 0.48, 8.76], [3.84, 3.78, 8.8], [1.26, 5.96, 11.34], [3.89, 2.69, 11.26], [1.38, 2.27, 11.69], [3.8, 0.63, 14.31], [1.23, 3.86, 14.42], [1.26, 1.29, 14.38], [3.69, 4.51, 14.61], [3.85, 5.57, 17.09], [1.16, 2.33, 17.05], [1.26, 6.14, 17.48], [3.75, 2.89, 17.44], [1.2, 0.59, 19.96], [3.83, 3.84, 19.95], [1.27, 4.42, 20.3], [3.75, 1.18, 20.3], [3.85, 2.13, 22.82], [1.21, 5.38, 22.82], [3.77, 5.96, 23.16], [1.29, 2.71, 23.16], [3.86, 0.42, 25.68], [1.23, 3.67, 25.68], [1.33, 0.97, 26.06], [3.77, 4.22, 26.06], [1.22, 7.46, 2.69], [3.9, 10.7, 2.69], [3.8, 6.91, 3.07], [1.32, 10.16, 3.07], [3.9, 12.42, 5.58], [1.26, 9.17, 5.59], [3.82, 8.58, 5.92], [1.34, 11.83, 5.91], [1.28, 10.84, 8.4], [3.91, 7.59, 8.44], [1.37, 7.06, 8.86], [3.86, 10.24, 8.74], [1.29, 12.44, 11.28], [3.96, 9.25, 11.26], [3.81, 12.02, 11.73], [3.77, 7.11, 14.32], [1.18, 10.4, 14.24], [1.22, 7.8, 14.51], [3.78, 11.0, 14.37], [3.8, 12.06, 17.07], [1.17, 8.8, 17.08], [1.26, 12.62, 17.41], [3.73, 9.38, 17.43], [1.2, 7.08, 19.97], [3.83, 10.33, 19.96], [1.28, 10.92, 20.3], [3.76, 7.67, 20.3], [3.85, 8.62, 22.82], [1.21, 11.87, 22.82], [3.77, 12.45, 23.16], [1.29, 9.21, 23.16], [3.86, 6.91, 25.68], [1.23, 10.16, 25.68], [1.33, 7.46, 26.06], [3.77, 10.71, 26.06], [3.84, 5.19, 12.07]], "top_of_the_easiest_route_A": [[4.71, 0.76, 0.95], [0.4, 4.01, 0.95], [2.26, 5.54, 1.96], [2.85, 2.29, 1.96], [4.82, 2.29, 26.79], [0.29, 5.54, 26.79], [2.96, 0.76, 27.8], [2.15, 4.01, 27.8], [4.71, 7.26, 0.95], [0.4, 10.51, 0.95], [2.26, 12.04, 1.96], [2.85, 8.79, 1.96], [4.82, 8.79, 26.79], [0.29, 12.04, 26.79], [2.96, 7.26, 27.8], [2.15, 10.51, 27.8], [1.28, 5.98, 0.0], [3.83, 2.73, 0.0], [3.83, 5.33, 0.0], [1.28, 2.09, 0.0], [1.28, 12.48, 0.0], [3.83, 9.23, 0.0], [3.83, 11.83, 0.0], [1.28, 8.58, 0.0], [0.35, 5.6, 3.84], [4.75, 2.35, 3.84], [2.91, 4.01, 4.78], [2.19, 0.76, 4.77], [4.79, 4.08, 6.66], [0.38, 0.81, 6.68], [2.94, 5.66, 7.65], [2.14, 2.47, 7.71], [4.77, 5.72, 9.58], [0.39, 2.54, 9.64], [2.8, 4.49, 10.49], [2.62, 1.01, 10.56], [-0.42, 3.82, 12.47], [4.67, 1.01, 12.42], [2.43, 5.56, 13.62], [3.0, 2.52, 13.46], [0.38, 5.69, 15.3], [4.87, 2.31, 15.37], [2.89, 0.87, 16.38], [2.19, 4.12, 16.31], [4.73, 0.82, 18.24], [0.36, 4.06, 18.25], [2.22, 2.45, 19.2], [2.92, 5.7, 19.18], [0.37, 2.4, 21.1], [4.74, 5.65, 21.1], [2.19, 0.78, 22.07], [2.92, 4.03, 22.07], [0.37, 0.72, 23.97], [4.74, 3.97, 23.97], [2.9, 2.34, 24.92], [2.21, 5.59, 24.92], [0.35, 12.1, 3.82], [4.76, 8.84, 3.84], [2.93, 10.49, 4.77], [2.2, 7.26, 4.78], [4.78, 10.57, 6.69], [0.31, 7.33, 6.64], [2.9, 12.16, 7.63], [2.16, 8.87, 7.64], [4.56, 12.19, 9.51], [0.43, 8.91, 9.58], [2.4, 10.44, 10.58], [2.72, 7.36, 10.27], [0.12, 10.7, 12.36], [5.35, 7.48, 12.5], [2.07, 12.23, 13.38], [2.93, 9.02, 13.48], [0.45, 12.16, 15.41], [4.75, 8.95, 15.44], [2.8, 7.39, 16.37], [2.2, 10.57, 16.39], [4.75, 7.31, 18.25], [0.34, 10.58, 18.27], [2.2, 8.97, 19.27], [2.93, 12.19, 19.21], [0.35, 8.9, 21.11], [4.76, 12.14, 21.11], [2.19, 7.28, 22.06], [2.92, 10.53, 22.08], [0.37, 7.22, 23.97], [4.75, 10.46, 23.97], [2.9, 8.84, 24.92], [2.21, 12.08, 24.92], [1.21, 0.97, 2.67], [3.89, 4.21, 2.68], [3.8, 0.42, 3.06], [1.32, 3.67, 3.07], [3.88, 5.95, 5.56], [1.24, 2.7, 5.58], [3.76, 2.15, 5.94], [1.32, 5.38, 5.93], [1.22, 4.42, 8.55], [3.82, 1.11, 8.45], [1.31, 0.53, 8.74], [3.87, 3.72, 8.69], [3.15, 7.18, 12.33], [1.39, 2.81, 11.71], [3.79, 0.45, 14.37], [1.23, 3.75, 14.19], [1.32, 1.14, 14.57], [3.9, 4.28, 14.69], [3.88, 5.45, 17.09], [1.23, 2.18, 17.14], [1.3, 5.98, 17.46], [3.8, 2.77, 17.41], [1.25, 0.51, 19.99], [3.87, 3.77, 19.99], [1.32, 4.34, 20.32], [3.8, 1.09, 20.34], [3.87, 2.08, 22.85], [1.24, 5.33, 22.84], [3.8, 5.92, 23.18], [1.32, 2.67, 23.18], [3.87, 0.41, 25.68], [1.24, 3.66, 25.68], [1.34, 0.96, 26.07], [3.77, 4.21, 26.07], [1.22, 7.46, 2.68], [3.9, 10.71, 2.67], [3.79, 6.92, 3.06], [1.31, 10.16, 3.06], [3.86, 12.45, 5.56], [1.24, 9.2, 5.55], [3.8, 8.62, 5.94], [1.33, 11.86, 5.88], [1.26, 10.83, 8.46], [3.92, 7.62, 8.43], [1.22, 6.95, 8.67], [3.76, 10.21, 8.68], [1.22, 12.35, 11.21], [1.31, 8.75, 11.71], [3.64, 12.14, 11.65], [-1.22, 9.23, 11.24], [3.95, 6.99, 14.54], [1.24, 10.26, 14.31], [1.25, 7.52, 14.13], [3.76, 10.85, 14.61], [3.88, 11.92, 17.11], [1.22, 8.67, 17.25], [1.33, 12.5, 17.5], [3.79, 9.26, 17.52], [1.24, 7.01, 19.98], [3.88, 10.26, 20.01], [1.31, 10.86, 20.35], [3.8, 7.59, 20.33], [3.87, 8.58, 22.84], [1.24, 11.83, 22.84], [3.8, 12.42, 23.18], [1.31, 9.17, 23.18], [3.87, 6.91, 25.68], [1.24, 10.15, 25.68], [1.34, 7.46, 26.07], [3.77, 10.71, 26.07], [1.06, 5.76, 11.47]]}, "notes_on_the_results": {"doubts": ["For Ti in place of Ni, with one Ni vacancy, at the boundary: in this narrow cell it can travel through its periodic image, by a closed row of displaced atoms or by leaving a part of itself behind, which is no lone defect's route. Such forms, and the hops whose proposed paths do so, were set aside. "]}, "run_times": ["search for forms and paths on the learned potential PET-MAD, 2 runs (159 atoms): 2,172 to 5,012 s each on 16 vCPUs (Intel Xeon).", "r²SCAN relaxations of forms, paths and saddles in the DFT code, 33 runs (159 atoms): 19 to 238 s each on one H100.", "force constants on the learned potential PET-MAD, from which DFT's optimiser starts, 23 runs (159 atoms): 39 to 278 s each on 8 vCPUs (AMD EPYC, Intel Xeon).", "search for forms and paths on the learned potential PET-MAD, 26 runs (95 to 159 atoms): 4 to 1,549 s each on 8 vCPUs (AMD EPYC, Intel Xeon).", "r²SCAN single point, with a search for lower electronic states, in the DFT code, 9 runs (159 atoms): 47 to 69 s each on one H100.", "PBEsol stresses of the perfect crystal, for its lattice, in the DFT code (8 atoms): 54 s on 16 vCPUs (AMD EPYC).", "PBEsol single point, with a search for lower electronic states, in the DFT code, 4 runs (159 atoms): 22 to 31 s each on one H100.", "RPBE stresses of the perfect crystal, for its lattice, in the DFT code (8 atoms): 49 s on 16 vCPUs (AMD EPYC).", "RPBE single point, with a search for lower electronic states, in the DFT code, 5 runs (159 to 160 atoms): 20 to 26 s each on one H100.", "r²SCAN single point, with a search for lower electronic states, in the DFT code (160 atoms): 42 s on one H200.", "PBEsol single point, with a search for lower electronic states, in the DFT code (160 atoms): 29 s on one H200.", "r²SCAN relaxations of forms, paths and saddles in the DFT code, 12 runs (95 atoms): 126 to 653 s each on 8 vCPUs (AMD EPYC, AMD EPYC 9755).", "r²SCAN single point, with a search for lower electronic states, in the DFT code, 7 runs (95 to 96 atoms): 413 to 756 s each on 8 vCPUs (AMD EPYC, AMD EPYC 9755).", "PBEsol single point, with a search for lower electronic states, in the DFT code, 4 runs (95 to 96 atoms): 172 to 347 s each on 8 vCPUs (AMD EPYC, AMD EPYC 9755).", "RPBE single point, with a search for lower electronic states, in the DFT code, 4 runs (95 to 96 atoms): 156 to 311 s each on 8 vCPUs (AMD EPYC, AMD EPYC 9755)."]}